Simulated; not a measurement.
{"film": "amorphous In₂O₃", "guest": "Be", "charge": "+2", "method": "Plane-wave PAW DFT in our DFT code, at Γ, in fixed periodic cells with one added atom of the guest. Many starts were proposed by a learned potential, and r²SCAN found every structure here, with a cutoff of 330 eV, coarse grids and a held total spin. Energies are single points at those structures, with a free spin and the program's search for lower electronic states, in r²SCAN, r²SCAN+rVV10 and PBEsol at 570 eV, and in HSE06 and DD-PBE0 at 510 eV. (The cutoffs are smooth, and the program's warnings quote their upper ends, 10% higher.) Another method may prefer another site, spin or path than r²SCAN's. DD-PBE0 is PBE0 with 1/ε∞ of exact exchange, here 0.23. A full shell with a wide gap was tested for a magnetic state only in r²SCAN. There is no spin–orbit coupling, and no thermal or zero-point term. A cell's highest filled and lowest empty Kohn–Sham levels are given where they lie at the guest, shifted for its images, which can put them outside the gap.", "cells": "The film is modelled by 6 periodic cells, with no surface, which were chosen from 8 for a low energy and a wide gap. First the learned potential PET-MAD-S 1.6 quenched them from the melt at a median rate of about 60 K/ps, with springs to keep hot anions from pairing. r²SCAN, in an earlier build of our DFT code, then aged each by keeping whichever of over 100 local disturbances lowered it, and r²SCAN+rVV10 relaxed it to zero stress. This record uses 2 of them.", "check_against_measurements": "This film and charge haven't been checked. In the method's main check, which it missed, singly charged ions' barriers in SiO₂ and As₂Se₃ were about a quarter too low. Six looser comparisons were from 56% too low to 31% too high, and four disputed or doubtful measurements were missed by factors of 2 to 9.", "known_errors": "Cells' barriers scatter by a median 21% of their mean. A missed chain leaves a barrier too high, and a missed site too low. Searched twice as hard from another seed, 11 barriers under 2.8 eV moved by a mean of 7% (37% at worst). Higher ones are usually too high: 11 moved by a mean of 12% (39% at worst), mostly downwards. The RPA, at r²SCAN's structures, differed from 113 full shells' barriers by a mean of 4%, and VASP's r²SCAN from 14 barriers by 1%. In cells four times as large, 9 barriers at charge +1 moved by a mean of 1.4%, and 3 other saddles weren't found again. Real films have rarer and deeper traps, and other defects, than a few small cells do.", "film_alone": {"atoms_in_a_cell": {"In": 42, "O": 63}, "density_g_per_cm3": 7.13, "r²SCAN_permittivity_at_Γ_as_a_median_of_three_cells": {"static": 15.25, "optical": 4.4}, "gap_at_Γ_eV": {"r²SCAN": 1.14, "r²SCAN+rVV10": 1.1, "PBEsol": 0.56, "HSE06": 2.1, "DD-PBE0": 2.64}}, "definitions": "A cell's barrier is the highest top on the lowest chain of hops found that takes the guest from its lowest site to a site at least 10 Å away, and counts from the lowest site. The search, in r²SCAN, pulled the guest from the low sites in many directions, ran elastic bands between some of them, converged the saddles that mattered, and relaxed to both sides of each. The other methods were run only at the first site and r²SCAN's one or two highest tops, so they can miss their own highest. It's that atom's own barrier, with no field and no other defect. The charge is the whole cell's, and the barrier has no correction for its images. The film's strain energy is that of its atoms as they stand, with the guest taken away, over the untouched film. Its lasting change compares the last site with the first, each emptied and relaxed. Two of the film's atoms count as bonded up to 0.33 Å over their covalent radii's sum, unless both are Si, Ge, B or P and they share two or more N, O or C neighbours. A bond is listed as broken or made only if their distance also changes by over 0.5 Å, and a metal's contacts with metals, Si or Ge aren't listed.", "this_charge's_mean_energy_over_the_stablest_at_mid-gap_eV": {"r²SCAN": 0.0, "HSE06": 0.0}, "mean_barrier_eV": {"r²SCAN": 2.14, "r²SCAN+rVV10": 2.13, "PBEsol": 2.03, "HSE06": 2.14, "DD-PBE0": 2.14}, "methods_spread_percent_of_r²SCAN's": 5, "methods_agree_on_the_cells'_order": true, "rates": {"about": "log₁₀ of the rate a second of such a move, from each method's mean barrier, with an assumed prefactor of 10¹³ a second, no field, and the film and the charge unchanged. An error of 0.2 eV is 1.5 powers of ten at 400 °C.", "100 °C": {"r²SCAN": -15.9, "r²SCAN+rVV10": -15.8, "PBEsol": -14.4, "HSE06": -15.9, "DD-PBE0": -15.9, "r²SCAN's_slowest_and_fastest_cells": [-17.9, -13.8]}, "400 °C": {"r²SCAN": -3.0, "r²SCAN+rVV10": -2.9, "PBEsol": -2.2, "HSE06": -3.0, "DD-PBE0": -3.0, "r²SCAN's_slowest_and_fastest_cells": [-4.1, -1.8]}}, "by_cell": {"cell 1": {"search": "15 paths that a learned potential proposed, 303 pulls and 10 bands met 178 sites and 72 converged saddles, in 11,564 force calls, of which the last 3,870 gained little or nothing.", "barrier_eV": {"r²SCAN": 1.98, "r²SCAN+rVV10": 1.99, "PBEsol": 1.87, "HSE06": 1.87, "DD-PBE0": 1.88}, "r²SCAN": {"lowest_site": {"film's_bonds_changed": {"broken": {"In–O": 2}, "made": {"In–O": 2}}, "neighbours_Å": "O 1.59, O 1.62, O 1.66, O 1.74", "guest's_Bader_charge_e": 1.75, "cell's_moment_μB": 0, "film's_strain_energy_eV": 3.09, "atoms_within_3.6_Å_of_the_guest_xyz": "O 0.10 0.48 -1.51; O -1.21 0.67 0.84; O 1.44 0.31 0.77; O -0.63 -1.62 -0.05; In -1.93 1.40 -1.01; In 0.42 -0.42 2.53; In -0.24 -1.60 -2.17; In 2.56 -1.40 0.31; O -2.32 -0.55 -2.02; O 1.31 -2.23 1.88; O 1.47 -2.75 -1.05; In -1.03 2.64 1.85; In 1.52 1.48 -2.72; In -2.65 -2.20 -0.55; O -1.32 3.31 -0.17; In -2.92 0.00 2.07"}, "highest_top": {"distance_from_the_lowest_site_Å": 9.3, "film's_bonds_changed_since_then": {"broken": {"In–O": 5}, "made": {"In–O": 4}}, "neighbours_Å": "O 1.58, O 1.59, O 1.62", "guest's_Bader_charge_e": 1.76, "cell's_moment_μB": 0, "film's_strain_energy_eV": 4.47, "atoms_within_3.6_Å_of_the_guest_xyz": "O -1.56 0.26 0.15; O 0.82 -0.56 1.24; O 1.00 1.01 -0.79; O -0.70 -0.65 -2.08; In -0.60 2.28 -0.70; In 2.66 0.04 0.23; O -0.19 2.06 1.80; O 2.06 -1.73 -0.83; In -0.13 -2.38 1.71; In -2.39 -1.36 -1.07; O -1.54 -2.84 0.29; In 0.46 0.56 3.17; In 1.02 -1.70 -2.62; In -3.11 1.16 1.24"}, "hops": [{"top_eV": 1.58, "neighbours_at_the_top_Å": "O 1.60, O 1.61, O 1.72, O 1.99", "next_site_eV": 0.91, "neighbours_there_Å": "O 1.65, O 1.65, O 1.67, O 1.69", "guest_moves_Å": 4.2, "film's_largest_move_Å": 1.2, "lesser_sites_passed": 2}, {"top_eV": 1.85, "neighbours_at_the_top_Å": "O 1.57, O 1.59, O 1.59, O 2.18", "next_site_eV": 0.67, "neighbours_there_Å": "O 1.51, O 1.52, O 1.55", "guest_moves_Å": 3.6, "film's_largest_move_Å": 1.4, "lesser_sites_passed": 3}, {"top_eV": 1.85, "neighbours_at_the_top_Å": "O 1.52, O 1.63, O 1.63, In 2.37", "next_site_eV": 0.75, "neighbours_there_Å": "O 1.63, O 1.65, O 1.67, O 1.69", "guest_moves_Å": 2.8, "film's_largest_move_Å": 0.8, "lesser_sites_passed": 5}, {"top_eV": 1.84, "neighbours_at_the_top_Å": "O 1.52, O 1.59, O 1.67", "next_site_eV": 0.64, "neighbours_there_Å": "O 1.52, O 1.54, O 1.56", "guest_moves_Å": 3.0, "film's_largest_move_Å": 0.8, "lesser_sites_passed": 1}, {"top_eV": 1.9, "top_is": "the highest point of a pull or a band, as no saddle converged", "neighbours_at_the_top_Å": "O 1.59, O 1.61, O 1.66, O 2.00, In 2.49, In 2.54", "next_site_eV": 1.03, "neighbours_there_Å": "O 1.62, O 1.64, O 1.71, O 1.72", "guest_moves_Å": 2.7, "film's_largest_move_Å": 0.7, "lesser_sites_passed": 1}, {"top_eV": 1.98, "neighbours_at_the_top_Å": "O 1.58, O 1.59, O 1.62", "next_site_eV": 0.96, "neighbours_there_Å": "O 1.60, O 1.60, O 1.68, O 1.69, In 2.39", "guest_moves_Å": 5.5, "film's_largest_move_Å": 1.0, "lesser_sites_passed": 7}], "film's_bonds_changed_at_the_end": {"broken": {"In–O": 7}, "made": {"In–O": 2}}, "lasting_change_in_the_film_eV": -0.16}}, "cell 2": {"search": "5 paths that a learned potential proposed, 222 pulls and 12 bands met 128 sites and 25 converged saddles, in 7,929 force calls, of which the last 4,022 gained little or nothing.", "barrier_eV": {"r²SCAN": 2.29, "r²SCAN+rVV10": 2.28, "PBEsol": 2.18, "HSE06": 2.4, "DD-PBE0": 2.39}, "r²SCAN": {"lowest_site": {"film's_bonds_changed": {"broken": {"In–O": 1}}, "neighbours_Å": "O 1.60, O 1.67, O 1.70, O 1.79", "guest's_Bader_charge_e": 1.76, "cell's_moment_μB": 0, "film's_strain_energy_eV": 3.26, "atoms_within_3.6_Å_of_the_guest_xyz": "O -1.26 0.84 0.52; O 1.39 0.88 0.32; O 0.01 -1.49 0.81; O -0.04 -0.65 -1.66; In -2.11 -0.82 1.49; In 0.95 -2.56 -1.00; In 1.15 2.59 -0.95; In 1.85 -1.40 1.92; O 2.62 -1.80 -0.02; O -2.74 -1.55 -0.47; O -0.56 2.28 -2.15; In -2.28 2.16 -0.78; In 3.14 -0.10 -1.15; In -2.06 -1.11 -2.44; In 0.26 0.74 -3.39; O 2.16 1.38 -2.38; In 2.06 2.00 2.15"}, "highest_top": {"distance_from_the_lowest_site_Å": 3.7, "film's_bonds_changed_since_then": {"broken": {"In–O": 5}, "made": {"In–O": 6}}, "neighbours_Å": "O 1.56, O 1.58, O 1.60", "guest's_Bader_charge_e": 1.75, "cell's_moment_μB": 0, "film's_strain_energy_eV": 4.13, "atoms_within_3.6_Å_of_the_guest_xyz": "O 0.38 -1.44 -0.47; O -0.45 0.97 -1.16; O 0.29 0.28 1.55; O 2.23 0.94 -0.07; O -2.25 -0.88 0.49; In -1.45 -0.78 -1.87; In 2.10 -1.05 0.98; In 0.75 2.35 1.00; In -1.54 -0.58 2.50; O -1.56 2.52 0.89; In -1.52 -2.98 0.39; In -2.22 2.44 -1.15"}, "hops": [{"top_eV": 2.29, "neighbours_at_the_top_Å": "O 1.56, O 1.58, O 1.60", "next_site_eV": 0.97, "neighbours_there_Å": "O 1.58, O 1.66, O 1.71, O 1.72", "guest_moves_Å": 4.0, "film's_largest_move_Å": 1.3, "lesser_sites_passed": 7}, {"top_eV": 1.31, "neighbours_at_the_top_Å": "O 1.53, O 1.55, O 1.62", "next_site_eV": 0.59, "neighbours_there_Å": "O 1.61, O 1.66, O 1.68, O 1.71", "guest_moves_Å": 1.5, "film's_largest_move_Å": 1.1}, {"top_eV": 1.93, "neighbours_at_the_top_Å": "O 1.50, O 1.55, O 1.67", "next_site_eV": 1.33, "neighbours_there_Å": "O 1.60, O 1.62, O 1.67, O 1.76", "guest_moves_Å": 2.2, "film's_largest_move_Å": 1.0}, {"top_eV": 1.82, "neighbours_at_the_top_Å": "O 1.53, O 1.57, O 1.61", "next_site_eV": 0.45, "neighbours_there_Å": "O 1.62, O 1.67, O 1.68, O 1.76", "guest_moves_Å": 2.0, "film's_largest_move_Å": 1.2, "lesser_sites_passed": 3}, {"top_eV": 0.83, "neighbours_at_the_top_Å": "O 1.55, O 1.61, O 1.68", "next_site_eV": 0.09, "neighbours_there_Å": "O 1.53, O 1.55, O 1.59", "guest_moves_Å": 1.3, "film's_largest_move_Å": 1.1, "lesser_sites_passed": 2}, {"top_eV": 0.83, "neighbours_at_the_top_Å": "O 1.54, O 1.57, O 1.66", "next_site_eV": 0.8, "neighbours_there_Å": "O 1.52, O 1.54, O 1.59", "guest_moves_Å": 1.1, "film's_largest_move_Å": 0.6}], "film's_bonds_changed_at_the_end": {"broken": {"In–O": 4}, "made": {"In–O": 8}}, "lasting_change_in_the_film_eV": 0.05}}}, "run_times": ["further relaxations at one charge, in r²SCAN at the searches' cutoff, in our DFT code, 2 runs (106 atoms): 63 to 74 s each on one H100.", "a stretch of the search for hops, in r²SCAN at the searches' cutoff, in our DFT code, 4 runs (106 atoms): 319 to 660 s each on one H100.", "searches for saddles and their ends with a learned potential, and not DFT, 4 runs (106 atoms): 317 to 498 s each on one shared H100.", "saddles from proposed paths, in r²SCAN at the searches' cutoff, in our DFT code, 2 runs (106 atoms): 85 to 195 s each on one H100.", "single points in r²SCAN, with the search for lower states, in our DFT code, 8 runs (105 to 106 atoms): 51 to 1,285 s each on 8 vCPUs (AMD EPYC 9755).", "single points in r²SCAN, then r²SCAN+rVV10, then PBEsol, with the search for lower states, in our DFT code, 5 runs (106 atoms): 149 to 299 s each on 8 vCPUs (AMD EPYC 9755).", "single points in HSE06, then DD-PBE0, with the search for lower states, in our DFT code, 5 runs (106 atoms): 27 to 37 s each on one H100.", "relaxations of the film with the guest taken out, in r²SCAN at the searches' cutoff, in our DFT code, 2 runs (105 atoms): 229 to 402 s each on 4 vCPUs (AMD EPYC 9755).", "bands that could complete a lower chain, in r²SCAN at the searches' cutoff, in our DFT code (106 atoms): 30 s on one H100."]}